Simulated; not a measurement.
{"formula": "Tl2CdSnTe4", "space_group": "I-42m", "property": "spin–orbit splittings at the band edges", "method": {"name": "r²SCAN with spin–orbit coupling", "program": "dft", "known_error": "In our tests on 11 semiconductors with no atom heavier than tellurium, r²SCAN's split-off energies were typically 5% under the measured ones (in Carrier and Wei, arXiv:cond-mat/0403409), while its gaps are usually too narrow, and its spin splittings have had only one test against measurement (Sakano et al., arXiv:1205.3005)."}, "notes": ["The bands, and so the gap, were made self-consistent with spin–orbit coupling, with no atom moved.", "Coordinates of k are in the reciprocal axes of the conventional cell.", "The remaining notes are on the crystal's structure and ground state.", "Without spin–orbit coupling, a narrow gap in r²SCAN+rVV10 of a compound of Sb, Te, Hg or Tl can be too wide as well as too narrow."], "structure": {"cell": {"a": 8.507, "c": 7.221}, "sites": [["Tl", "4c", 0, 0.5, 0], ["Cd", "2a", 0, 0, 0], ["Sn", "2b", 0, 0, 0.5], ["Te", "8i", 0.1807, 0.1807, 0.2595]], "relaxed_in": "r²SCAN+rVV10", "starting_structure": "a measured one from the Crystallography Open Database"}, "values": {"r²SCAN_gap_without_the_coupling_eV": 0.55, "r²SCAN_gap_with_the_coupling_eV": 0.48, "valence_top_at": "zone-boundary point k = (1, 0, 0)", "conduction_bottom_at": "near k = (0.5, 0.5, 0.27)", "valence_spin_splitting_meV": 0, "valence_spin_splitting_coefficient_α_eV_Å": "under 0.05", "conduction_spin_splitting_meV": 0}, "ground_state": {"method": "r²SCAN+rVV10", "program": "dft", "energy_above_hull_meV_per_atom": 0, "magnetic_order": "none"}, "notes_on_the_results": {"notes": ["Without the coupling, neither edge is a threefold level that lies clear of the other bands, so no split-off energy is given.", "Spins at the valence edge: the band's two branches lie within 1 meV of each other. Near the zone-boundary point k = (1, 0, 0) they have no splitting that is linear in k, or one with a coefficient under 0.05 eV Å. The fit gives about 0.042, which is too small to be resolved here.", "Spins at the conduction edge: the band's two branches lie within 1 meV of each other. The edge is a valley away from the k-points at which time reversal makes them meet, so it has no linear coefficient. Of such points the band comes nearest to the edge at the zone-boundary point k = (1, 0, 0), 222 meV higher, near which its branches part by 2αk, with α of 0.31 eV Å across [0 0 1] and next to nothing along it."]}, "run_times": {"this_property": ["r²SCAN single point, 2 runs (8 atoms): 10 s (32 k-points) and 15 s (144 k-points) on 4 vCPUs (AMD EPYC).", "r²SCAN single point with band energies, 3 runs (8 atoms, 5×5×5 k-mesh): from 13 s (bands at 10 k-points) to 27 s (bands at 59 k-points) on 4 vCPUs (AMD EPYC), summing to 55 s.", "r²SCAN+SOC single point with band energies (8 atoms, 4×4×4 k-mesh, with a search for the band edges over many further k-points): 34 s on 16 vCPUs (AMD EPYC).", "Together these used 14 vCPU-minutes."]}}